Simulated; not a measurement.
{"material": "amorphous SiO₂/largely crystalline HfO₂ with an oxide layer of 50% Ga and 50% Sn, at 3.6×10¹⁴ cations/cm²", "family": "thinner and thicker dipole layers between amorphous silica and largely crystalline hafnia", "design": {"dopant": "Sn", "codopant": "Ga", "share": 50, "cations": 4}, "added_cations_1e14_per_cm2": {"Ga": 1.81, "Sn": 1.81}, "method": "Learned potentials made this structure. NEP89 quenched the two films, and PET-MAD relaxed them, and then, with every mass set to 25 u, melted the middle of the stack at 5000 K, held it at 3200 K for 4.5 ps, cooled it to 1400 K in 9 ps and then to 100 K, and relaxed it. r²SCAN at 500 eV (PAW, Γ point, dipole correction) then relaxed it for up to 12 steps, towards 0.12 eV/Å. Atoms tagged 0 stayed where the potentials put them, and those tagged 2 moved as one body. The undoped stacks' and crystalline oxides' values were calculated beforehand in the DFT code, with the same PAW files. A threshold shift is the vacuum step of a blank, which is the same stack with a layer of HfO₂, less this stack's. The blank's layer has as many cations as this one. What HSE06 adds to the blank is taken from a blank with eight. No cell was tested for whether bonds still join the silica to the hafnia.", "check_against_measurements": "At this dose the method failed its check. With La, Al and Y, mean shifts from the blank were 0.165 V off, where predicting no shift gives 0.166, though the three came out in the measured order. From the stack with no layer, which wasn't the check's zero, they were 0.05 V off. The measured values were interpolated or scaled from other doses, and the other elements and quantities are unchecked at this one. No measured shift was compared for Ga. No measured shift was compared for Sn.", "limits": "There is no silicon channel, gate metal or fixed charge, and the layer was put at the interface by hand. The potentials have no explicit long-range electrostatics. PET-MAD's energies favour large dipoles more than r²SCAN's do, so it probably exaggerates differences between layers. The slab's free faces can set its gap. The melt's height is fixed by an assumed volume for each oxide, which the added thickness mostly repeats.", "note": "This is one small glass. Its step scatters from glass to glass by 0.6 to 1.2 V, depending on the layer, so only the mean of many is a prediction. A state's shares are as the DFT code divides it among the atoms, and another division would give other shares.", "zero_of_the_shifts": "The blank only adds HfO₂ to HfO₂, which should shift nothing, yet its vacuum step lies 0.21 ± 0.05 V from that of the stack with no layer, for an unknown cause. So the zero of these shifts is unsure by about that much, and those from the blank were mostly more negative than the measured ones.", "threshold_shift_of_all_cells_V": {"mean": 0.028, "standard_error": 0.079, "cells": 119, "mean_from_the_stack_with_no_layer": 0.277}, "r2SCAN": {"vacuum_step_hafnia_less_silica_eV": -1.773, "slab_gap_eV": 3.466, "highest_filled_state_shares": {"O": 0.97, "Si": 0.03, "Hf": 0.0, "Ga": 0.0, "Sn": 0.0}, "lowest_empty_state_shares": {"O": 0.57, "Si": 0.02, "Hf": 0.1, "Ga": 0.0, "Sn": 0.31}, "threshold_shift_V": 0.399, "largest_force_left_eV_per_angstrom": 0.085, "dopants": {"Ga": {"effective_coordination_number": 3.86, "oxygen_bond_angstrom": 1.852, "share_of_its_oxygens_on_Si": 0.67, "share_of_its_oxygens_on_Hf": 0.33}, "Sn": {"effective_coordination_number": 5.12, "oxygen_bond_angstrom": 2.054, "share_of_its_oxygens_on_Si": 0.11, "share_of_its_oxygens_on_Hf": 0.89}}, "Si_O_Si_bridges": 43, "oxygens_on_one_Si": 10, "O_O_bonds": 0}, "structure_from_the_learned_potentials": {"cell_angstrom": [10.5, 10.5, 27.0], "elements": "O O O O Si O Si O O O O O Si O O Si Si Si O Si Si O O O Si O Si O O Si O O O Si O O O O O Si Si O O Si O O O O O Si Si O O O O O O Si Si O Si O O O Si Si O O Si O O Si O Hf Hf O O O O O O O O O O O O Hf O O Hf Hf O O O Hf Hf O O Hf O Hf Hf O Hf Hf Hf Hf O O Hf O Hf O O O O O O O O O O Hf O O O O Hf Hf Hf Hf O O O O Hf O Hf O O Hf O O O Ga Sn Ga O Sn O O O O O", "tags": "01001111001000010100011011110001001000001110110010001011111100011010110121211222221112211222122211121112112111222212111121112122211212222221211111111111111", "positions_angstrom": [[7.958, 3.794, 7.361], [6.249, 8.661, 9.749], [5.118, 6.359, 5.061], [9.864, 5.05, 5.81], [2.869, 9.893, 9.262], [0.944, 2.955, 9.65], [3.762, 3.736, 12.671], [7.268, 9.935, 11.853], [9.252, 0.925, 7.512], [0.346, 1.408, 5.379], [4.91, 4.016, 11.58], [6.62, 9.999, 7.375], [1.799, 3.466, 8.323], [5.679, 4.941, 7.149], [5.818, 0.955, 5.202], [0.758, 9.186, 10.731], [1.825, 1.175, 6.057], [6.25, 8.756, 11.375], [1.164, 7.209, 6.268], [4.845, 2.131, 5.752], [5.746, 4.946, 5.517], [6.348, 3.658, 9.415], [6.675, 2.076, 11.472], [1.703, 10.051, 6.062], [2.411, 2.485, 10.275], [2.372, 9.084, 10.58], [7.891, 6.219, 11.581], [7.429, 4.67, 11.549], [5.318, 7.782, 7.39], [0.31, 5.913, 6.842], [3.46, 8.271, 5.716], [2.572, 2.998, 11.8], [8.858, 8.914, 8.541], [5.643, 9.071, 8.324], [0.461, 9.572, 12.268], [2.117, 8.838, 8.141], [7.311, 4.863, 5.052], [4.976, 3.59, 5.0], [1.847, 2.175, 7.345], [2.095, 8.552, 6.542], [9.41, 7.483, 9.154], [7.367, 5.951, 16.087], [8.352, 0.781, 9.96], [9.296, 1.217, 5.882], [8.96, 6.281, 12.832], [3.209, 3.474, 9.169], [4.357, 10.012, 8.642], [9.771, 6.56, 7.867], [8.41, 6.614, 10.094], [6.4, 3.652, 7.833], [5.002, 7.804, 5.79], [8.697, 2.614, 5.306], [0.106, 7.798, 10.215], [8.28, 0.032, 5.333], [0.194, 10.33, 9.682], [5.127, 0.136, 14.602], [3.445, 5.191, 13.446], [9.267, 10.498, 8.87], [7.824, 0.923, 11.499], [4.62, 5.59, 16.116], [6.719, 10.214, 5.737], [3.318, 1.574, 5.479], [5.481, 2.404, 7.262], [5.925, 4.996, 14.162], [1.069, 9.627, 13.784], [8.514, 4.124, 5.864], [2.703, 0.941, 9.864], [6.064, 8.851, 5.113], [6.349, 3.59, 11.012], [6.74, 7.303, 11.93], [1.253, 4.799, 7.574], [4.598, 5.86, 14.4], [6.215, 2.235, 20.176], [8.662, 9.211, 17.892], [7.68, 2.233, 21.569], [2.321, 0.547, 18.271], [10.064, 4.158, 18.239], [0.962, 5.736, 20.179], [0.962, 9.24, 20.176], [0.964, 2.239, 20.186], [8.938, 9.249, 19.978], [3.726, 7.489, 21.935], [7.508, 0.466, 18.157], [10.339, 2.241, 16.495], [7.494, 7.447, 18.187], [6.532, 3.981, 21.998], [3.689, 9.25, 19.979], [0.946, 0.438, 16.772], [2.334, 7.475, 18.044], [3.724, 3.987, 21.946], [5.102, 7.484, 20.469], [7.684, 5.732, 21.568], [8.002, 1.318, 15.894], [1.287, 7.488, 21.988], [8.94, 2.236, 19.986], [5.096, 0.486, 20.468], [6.24, 4.026, 15.997], [0.373, 0.432, 14.573], [10.118, 9.292, 16.569], [10.346, 0.488, 20.471], [4.871, 0.508, 18.268], [6.072, 7.518, 16.703], [3.404, 9.259, 17.945], [6.537, 7.483, 21.994], [3.373, 5.644, 17.849], [6.141, 0.316, 16.52], [7.684, 9.237, 21.565], [3.674, 2.219, 17.814], [10.067, 0.523, 18.366], [2.608, 1.65, 16.033], [2.434, 5.736, 21.565], [6.211, 9.235, 20.179], [2.433, 2.237, 21.573], [8.972, 3.987, 21.942], [1.915, 5.782, 16.272], [1.28, 0.486, 21.997], [0.905, 8.178, 14.471], [7.868, 3.553, 14.759], [2.296, 3.782, 17.74], [7.604, 3.85, 17.562], [8.971, 0.485, 21.943], [10.063, 7.381, 18.26], [4.763, 4.036, 18.299], [8.668, 5.776, 17.868], [6.529, 0.486, 21.994], [2.131, 9.323, 16.379], [3.722, 0.488, 21.942], [1.284, 3.99, 22.0], [10.349, 7.488, 20.466], [8.704, 2.102, 17.846], [0.906, 7.637, 16.482], [10.348, 3.985, 20.474], [4.862, 9.153, 16.604], [8.939, 5.738, 19.982], [8.976, 7.49, 21.935], [3.692, 5.733, 19.982], [2.433, 9.24, 21.563], [3.689, 2.24, 19.987], [5.096, 3.982, 20.473], [7.315, 9.09, 16.288], [6.213, 5.731, 20.183], [9.315, 1.964, 14.516], [4.844, 7.267, 18.3], [5.296, 2.267, 16.386], [9.875, 5.928, 16.122], [4.389, 9.148, 13.724], [0.732, 4.149, 16.479], [3.574, 1.177, 14.55], [8.828, 1.393, 12.691], [8.832, 5.278, 14.492], [4.138, 2.701, 13.817], [10.407, 3.851, 14.562], [4.755, 7.481, 14.486], [4.809, 9.054, 11.987], [2.7, 10.102, 13.736]]}, "structure_after_r2SCAN": {"cell_angstrom": [10.5, 10.5, 27.0], "elements": "O O O O Si O Si O O O O O Si O O Si Si Si O Si Si O O O Si O Si O O Si O O O Si O O O O O Si Si O O Si O O O O O Si Si O O O O O O Si Si O Si O O O Si Si O O Si O O Si O Hf Hf O O O O O O O O O O O O Hf O O Hf Hf O O O Hf Hf O O Hf O Hf Hf O Hf Hf Hf Hf O O Hf O Hf O O O O O O O O O O Hf O O O O Hf Hf Hf Hf O O O O Hf O Hf O O Hf O O O Ga Sn Ga O Sn O O O O O", "tags": "01001111001000010100011011110001001000001110110010001011111100011010110121211222221112211222122211121112112111222212111121112122211212222221211111111111111", "positions_angstrom": [[7.958, 3.794, 7.361], [6.265, 8.6, 9.718], [5.118, 6.359, 5.061], [9.864, 5.05, 5.81], [2.869, 9.86, 9.253], [0.897, 2.927, 9.608], [3.698, 3.513, 12.615], [7.179, 9.88, 11.837], [9.252, 0.925, 7.512], [0.346, 1.408, 5.379], [4.818, 3.858, 11.516], [6.62, 9.999, 7.375], [1.799, 3.466, 8.323], [5.679, 4.941, 7.149], [5.818, 0.955, 5.202], [0.738, 9.122, 10.67], [1.825, 1.175, 6.057], [6.231, 8.658, 11.338], [1.164, 7.209, 6.268], [4.845, 2.131, 5.752], [5.746, 4.946, 5.517], [6.341, 3.608, 9.407], [6.646, 2.013, 11.478], [1.703, 10.051, 6.062], [2.335, 2.415, 10.24], [2.355, 9.063, 10.568], [7.888, 6.137, 11.539], [7.356, 4.613, 11.524], [5.318, 7.782, 7.39], [0.31, 5.913, 6.842], [3.46, 8.271, 5.716], [2.471, 2.812, 11.792], [8.858, 8.914, 8.541], [5.643, 9.071, 8.324], [0.367, 9.379, 12.209], [2.117, 8.838, 8.141], [7.311, 4.863, 5.052], [4.976, 3.59, 5.0], [1.847, 2.175, 7.345], [2.095, 8.552, 6.542], [9.385, 7.467, 9.134], [7.325, 5.609, 15.894], [8.25, 0.725, 9.888], [9.296, 1.217, 5.882], [8.981, 6.109, 12.773], [3.175, 3.443, 9.203], [4.357, 10.012, 8.642], [9.771, 6.56, 7.867], [8.398, 6.576, 10.066], [6.4, 3.652, 7.833], [5.002, 7.804, 5.79], [8.697, 2.614, 5.306], [0.131, 7.733, 10.13], [8.28, 0.032, 5.333], [0.153, 10.315, 9.696], [5.071, -0.16, 14.456], [3.321, 4.93, 13.398], [9.248, 10.488, 8.852], [7.762, 0.836, 11.429], [4.585, 5.248, 15.971], [6.719, 10.214, 5.737], [3.318, 1.574, 5.479], [5.481, 2.404, 7.262], [5.84, 4.705, 13.982], [1.02, 9.331, 13.689], [8.514, 4.124, 5.864], [2.652, 0.897, 9.809], [6.064, 8.851, 5.113], [6.295, 3.511, 10.996], [6.782, 7.248, 11.934], [1.253, 4.799, 7.574], [4.527, 5.569, 14.285], [6.132, 1.859, 19.999], [8.603, 8.858, 17.714], [7.596, 1.856, 21.392], [2.272, 0.196, 18.114], [10.0, 3.804, 18.078], [0.878, 5.359, 20.002], [0.879, 8.863, 19.999], [0.881, 1.862, 20.008], [8.854, 8.872, 19.801], [3.643, 7.113, 21.758], [7.447, 0.117, 17.982], [10.292, 1.915, 16.361], [7.433, 7.092, 18.013], [6.449, 3.604, 21.821], [3.606, 8.873, 19.802], [0.896, 0.092, 16.635], [2.28, 7.126, 17.868], [3.641, 3.611, 21.768], [5.019, 7.107, 20.292], [7.601, 5.356, 21.39], [7.95, 1.011, 15.722], [1.204, 7.112, 21.811], [8.857, 1.86, 19.809], [5.013, 0.109, 20.291], [6.203, 3.668, 15.765], [0.318, 0.114, 14.489], [10.076, 8.932, 16.418], [10.263, 0.112, 20.294], [4.813, 0.152, 18.089], [6.031, 7.177, 16.528], [3.361, 8.91, 17.764], [6.454, 7.107, 21.817], [3.32, 5.293, 17.687], [6.097, -0.021, 16.349], [7.601, 8.86, 21.388], [3.628, 1.874, 17.647], [9.991, 0.162, 18.193], [2.548, 1.336, 15.876], [2.351, 5.359, 21.388], [6.128, 8.858, 20.002], [2.35, 1.86, 21.396], [8.889, 3.611, 21.765], [1.868, 5.419, 16.119], [1.197, 0.109, 21.82], [0.87, 7.858, 14.322], [7.839, 3.254, 14.547], [2.235, 3.43, 17.59], [7.544, 3.507, 17.363], [8.888, 0.108, 21.766], [10.002, 7.015, 18.096], [4.69, 3.674, 18.146], [8.6, 5.423, 17.698], [6.446, 0.109, 21.817], [2.085, 8.985, 16.221], [3.639, 0.112, 21.764], [1.2, 3.613, 21.823], [10.266, 7.112, 20.289], [8.634, 1.756, 17.677], [0.862, 7.289, 16.319], [10.265, 3.608, 20.297], [4.825, 8.809, 16.43], [8.856, 5.362, 19.805], [8.893, 7.113, 21.758], [3.608, 5.357, 19.805], [2.35, 8.864, 21.386], [3.606, 1.864, 19.81], [5.013, 3.605, 20.296], [7.276, 8.748, 16.11], [6.13, 5.355, 20.006], [9.305, 1.667, 14.38], [4.788, 6.91, 18.122], [5.252, 1.93, 16.227], [9.831, 5.585, 15.972], [4.307, 8.853, 13.614], [0.684, 3.803, 16.34], [3.537, 0.901, 14.401], [8.879, 1.233, 12.53], [8.816, 4.972, 14.327], [4.127, 2.449, 13.724], [10.382, 3.534, 14.412], [4.682, 7.182, 14.359], [4.748, 8.845, 11.886], [2.64, 9.816, 13.627]]}, "run_times": ["melt and quench of 2 cells with the learned potential PET-MAD, 64 runs (155 atoms): 1,915 to 4,981 s each on 4 vCPUs (AMD EPYC, Intel Xeon).", "r²SCAN relaxation, 128 runs (155 atoms): 108 to 999 s each on 16 vCPUs (AMD EPYC, Intel Xeon).", "HSE06 single point, 4 runs (155 atoms): 549 to 798 s each on 16 vCPUs (AMD EPYC, Intel Xeon)."]}